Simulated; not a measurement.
{"formula": "Na2VBr2Cl2", "space_group": "Cmmm", "property": "magnetocrystalline anisotropy and orbital moments", "method": {"name": "r²SCAN with spin–orbit coupling, in the projected form, by second variation", "program": "dft", "known_error": "On insulators with first-row d³ or high-spin d⁵ ions in our tests, it missed the measured anisotropy by up to 0.35 meV per magnetic atom. On eight of those in the DFT code, second variation missed by up to 0.13 meV, which was half of that crystal's measured value, and gave the wrong sign for one with a tiny anisotropy. r²SCAN has no unique form for spins that can tilt. On 60 random magnets with small cells, in the DFT code but with older PAW data and coarser k-meshes, the spin–orbit part in its multicollinear form, which we trust less, differed from the projected form's by a median of 21%, and had the other sign for 6. In the projected form, second variation came within 10% of self-consistent runs for 56 of the 58 of those that had both."}, "notes": ["Spin–orbit coupling is added to the collinear state by second variation. In r²SCAN the spin moments within atomic spheres are V ±2.50 μB. This calculation leaves out the U, so its moments and gap differ from the ground state's. Without spin–orbit coupling, and on a rough k-mesh, the gap is about 2.6 eV.", "The anisotropy is for 0 K, and includes the dipolar energy. We haven't tested the orbital moments against measurements.", "The remaining notes are on the crystal's structure and ground state.", "In our tests on five chlorides and bromides, the gap in r²SCAN with a U was up to 1.5 eV too narrow.", "r²SCAN+U+rVV10 can choose the wrong magnetic order, or give one to a crystal that really has none."], "structure": {"cell": {"a": 7.769, "b": 11.59, "c": 3.83}, "sites": [["Na", "4e", 0.25, 0.25, 0], ["V", "2c", 0.5, 0, 0.5], ["Br", "4g", 0.2599, 0, 0], ["Cl", "4j", 0, 0.2824, 0.5]], "relaxed_in": "r²SCAN+U+rVV10 (U = 1 eV on V)", "starting_structure": "a calculated one, made by putting other elements into a structure from the Materials Project or the Crystallography Open Database and relaxing it with the learned potential PET-OMat"}, "values": {"anisotropy_constant_MJ_per_m3": 0.033, "anisotropy_energy_meV_per_magnetic_atom": 0.035, "easy_axis": "[0.03 1 0]", "hard_axis": "c", "direction_is_clear_of_the_known_error": false, "orbital_moments_μB": {"spins along [0.03 1 0]": {"V": -0.006}, "spins along [1 −0.01 0]": {"V": -0.015}}}, "ground_state": {"method": "r²SCAN+U+rVV10", "program": "dft", "energy_above_hull_meV_per_atom": 13, "magnetic_order": "antiferromagnetic"}, "notes_on_the_results": {"notes": ["In the calculated order, spins are opposed in all of the V–V pairs at 3.83 Å. The real crystal's pattern can be another.", "The easiest direction comes out as [0.03 1 0]. Spins along [1 −0.01 0] cost 0.0354 meV per magnetic atom more, and along c, the hardest, 0.0680. The barrier between the first two is K = 0.0329 MJ/m³. K is less than semilocal functionals usually miss by in an insulator, so which direction is easier isn't settled. The order has less symmetry than the crystal, and this is for the domain whose spins are reversed by the shortest step along [1 −1 0] and kept by that along [110].", "In meV per magnetic atom, the energy along [1 −0.01 0] less that along [0.03 1 0] is made of +0.0339 from spin–orbit coupling in second variation and +0.0015 from the dipolar fields between the atoms (without a sample's shape). Half the change in each element's spin–orbit energy is Na +0.0000, V −0.0119, Br +0.0467, Cl −0.0029. That splits what two elements cause together equally between them, and would add up to the first part if second order were exact.", "Orbital moments are means over a site's atoms, projected on orthogonalised (Löwdin) atomic orbitals, in second variation, and positive where parallel to the atom's spin.", "The dipolar part is summed over the spin density of the run without spin–orbit coupling. It leaves out each atom's field on itself, taking an atom to be all the points that lie nearest to it. With touching spheres as the atoms, it would be +0.0003 meV per magnetic atom, in place of +0.0015.", "In its projected form, r²SCAN sees the spin density only along the direction that is being tested, so a tilt of the spins away from that direction has no exchange field.", "The finest k-mesh has 240 points, with a smearing of 0.05 eV. The directions are compared by their free energies at that smearing. The PAW data and the cutoff, of 429 eV, are the defaults of the DFT code.", "The remaining notes are on the crystal's structure and ground state.", "The crystal's relaxation began in space group C2/m with 7 atoms in the primitive cell, and ended within 0.03 Å of the higher symmetry of space group Cmmm."]}, "run_times": {"this_property": ["r²SCAN single point (14 atoms, 30 k-points, spin-polarised): 36 s on 4 vCPUs (Intel Xeon).", "NumPy and SciPy, dipolar sum over the spin density: 23 s on 4 vCPUs (Intel Xeon).", "r²SCAN single point with force-theorem magnetic anisotropy, continued from the converged state, 2 runs (14 atoms, 30 k-points, spin-polarised): 58 s and 3.3 min (240-point k-mesh for the non-self-consistent bands) on 4 vCPUs (Intel Xeon).", "Together these used 21 vCPU-minutes."]}}